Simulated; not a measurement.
{"formula": "LaCo3SiB", "space_group": "P6/mmm", "property": "orbital make-up of the electronic states", "method": {"name": "r²SCAN, with Löwdin's projections of the states", "program": "our DFT code", "known_error": "In our tests on 61 crystals, our DFT code and VASP agreed within 0.05 eV on a centre and 1 point on a share nine times in ten, but another choice of orbitals often changes a share by 10 to 60% of itself, and typically moves a centre by 0.1 eV, or by 0.3 for an early metal's d and 0.7 for a metal's p."}, "notes": ["Our DFT code projects the states on free atoms' orbitals, made orthogonal by Löwdin's method, and our own script averages over energy, so counts and shares are approximate.", "A shell's centre is the mean energy of the middle 80% of its filled states, over all its element's atoms, and its marks are the means around their 10% and 90% points. Its count includes its share of the bonds, so a formally empty shell has one too.", "Energies are from the Fermi level, and states are counted down to −12 eV, or −17 for La 5d, Si 3p and B 2p. A shell may have gaps between its marks, so its centre is a mean and needn't be a level. Weight in a distant band can pull a mark far out, and the centre too.", "Densities of states are of both spins, and are converged to about 5%, except beside narrow peaks and in dips. Those at the Fermi level are averaged over about 0.1 eV, so beside a steep edge they take in its tail.", "The rest of the states lies in shells that aren't named, such as most elements' outer s, or in no orbital, as between the atoms. Most metals' empty p shells aren't projected on, so their neighbours' counts and shares take in part of that weight.", "The d shell of La is wide enough to take in part of the neighbours' states, so its weight in the filled states and at the Fermi level can be too high.", "The f shell of La is empty in the free atom, so its count is mixed in from other states, and its weight in the filled states and at the Fermi level depends much on the projection.", "The remaining notes are on the crystal's structure and ground state.", "r²SCAN puts the magnetic metals Cr, Fe and Co too low in energy beside many of their compounds, so one that has been made can seem unstable, most of all where that element is among its competing phases."], "caution": "The crystal's structure or ground state is in some doubt; see the notes after the results.", "values": {"filled_shells": {"La 5d": {"electrons_per_atom": 2.5, "centre_eV": -3.17, "lower_mark_eV": -8.3, "upper_mark_eV": -0.9}, "La 4f": {"electrons_per_atom": 0.3, "centre_eV": -1.89, "lower_mark_eV": -4.8, "upper_mark_eV": -0.5}, "Co 3d": {"electrons_per_atom": 7.9, "centre_eV": -1.88, "lower_mark_eV": -3.9, "upper_mark_eV": -0.7}, "Si 3p": {"electrons_per_atom": 2.9, "centre_eV": -3.93, "lower_mark_eV": -7.8, "upper_mark_eV": -1.4}, "B 2p": {"electrons_per_atom": 2.6, "centre_eV": -3.86, "lower_mark_eV": -6.6, "upper_mark_eV": -1.7}}, "states_at_the_fermi_level_per_eV_per_atom": 0.33, "mean_states_per_eV_per_atom_in_ranges_from_the_fermi_level": {"−1.5 to 0 eV": 1.35, "−0.3 to 0 eV": 0.37, "0 to 0.3 eV": 0.36, "0 to 1.5 eV": 0.6}, "shares_at_the_fermi_level_percent": {"Co 3d": 53, "La 5d": 14, "Si 3p": 10, "B 2p": 7, "La 4f": 2, "the rest": 14}, "states_at_the_fermi_level_per_eV_per_atom_of_its_element": {"La 5d": 0.28, "La 4f": 0.036, "Co 3d": 0.34, "Si 3p": 0.19, "B 2p": 0.14}}, "structure": {"cell": {"a": 5.25, "c": 6.378}, "sites": [["La", "1a", 0, 0, 0], ["La", "1b", 0, 0, 0.5], ["Co", "6i", 0.5, 0, 0.2837], ["Si", "2c", "1/3", "2/3", 0], ["B", "2d", "1/3", "2/3", 0.5]], "relaxed_in": "r²SCAN", "starting_structure": "a calculated one, made by putting other elements into a structure from the Materials Project or the Crystallography Open Database and relaxing it with the learned potential PET-OMat"}, "ground_state": {"method": "r²SCAN", "program": "our DFT code", "energy_above_hull_meV_per_atom": 55, "magnetic_order": "antiferromagnetic"}, "notes_on_the_results": {"notes": ["Within 1.5 eV of the Fermi level the density of states, per eV and atom and averaged over about 0.1 eV, is highest (2.22) at −0.95 eV. It stays above half of that from −2.18 to −0.53 eV, which reaches beyond those 1.5 eV. Within 1.5 eV of the Fermi level it is lowest (0.28) at +0.40 eV.", "The remaining notes are on the crystal's structure and ground state.", "DFT often gives a metal weak moments that the real one lacks, so this one's may not be real."]}, "run_times": {"this_property": ["Our DFT code, r²SCAN single point with density of states (24 atoms, 192 k-points, 1,350-point k-mesh for the density of states, spin-polarised): 72 s on 16 vCPUs (AMD EPYC)."]}}